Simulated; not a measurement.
{"formula": "Li6MgBr8", "space_group": "Fm-3m", "property": "electric field gradients and quadrupole couplings", "method": {"name": "r²SCAN", "program": "dft", "known_error": "In our tests on 74 crystals, 83 quadrupole couplings of various elements lay typically 10% from the measured ones, and within 25% four times in five, though small ones can be far off."}, "notes": ["The gradients are for atoms at rest. Vzz is the tensor's principal value of largest size. A coupling is the size of eQVzz/h, for the isotope's tabulated quadrupole moment Q (Stone, IAEA, INDC(NDS)-0833, 2021). A site's number counts its element's sites in the structure's order.", "The remaining notes are on the crystal's structure and ground state.", "The gap of a halide in r²SCAN is typically 25 to 35% too narrow, by our tests."], "structure": {"cell": {"a": 10.98}, "sites": [["Li", "24d", 0, 0.25, 0.25], ["Mg", "4a", 0, 0, 0], ["Br", "8c", 0.25, 0.25, 0.25], ["Br", "24e", 0.2433, 0, 0]], "relaxed_in": "r²SCAN", "starting_structure": "a calculated one from the Materials Project"}, "values": {"sites": {"Li": {"Vzz_1e21_V_per_m2": 0.0}, "Mg": {"Vzz_1e21_V_per_m2": 0.0}, "Br1": {"Vzz_1e21_V_per_m2": 0.0}, "Br2": {"Vzz_1e21_V_per_m2": 1.45, "asymmetry": 0.0, "Vzz_axis": "along ⟨100⟩ (towards a neighbouring Mg)", "isotope": "79Br", "quadrupole_coupling_size_MHz": 10.8, "highest_NQR_line_MHz": 5.4}}}, "ground_state": {"method": "r²SCAN", "program": "dft", "energy_above_hull_meV_per_atom": 4, "magnetic_order": "none"}, "notes_on_the_results": {"notes": ["By Löwdin's projections, Br2's p orbital along the axis of Vzz holds 1.90 electrons, and the two across it 1.91 each on average. These counts move charge from anions to cations, so they compare only between sites with like neighbours, and to about 0.03 electron. In our tests an imbalance of under 0.2 electron followed the gradient poorly.", "At Li, Vzz is under 0.005 in size, and is counted as zero."]}, "run_times": {"this_property": ["r²SCAN single point with electric field gradients (15 atoms, 5×5×5 k-mesh): 4 s on 4 vCPUs (AMD EPYC).", "r²SCAN single point (15 atoms, 5×5×5 k-mesh): 7 s on 4 vCPUs (AMD EPYC).", "Together these used 44 vCPU-seconds."]}}